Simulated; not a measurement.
{"formula": "Ag2CdSiSe2S2", "space_group": "C2", "property": "infrared spectrum", "method": {"name": "r²SCAN, from the harmonic vibrations at Γ and the Born charges", "program": "dft", "known_error": "In our tests of r²SCAN on 200 measured infrared and Raman lines of 41 crystals, half of the frequencies were within 1.6% and nine in ten within 7%, soft ones worst, but no intensity was compared with a measurement."}, "notes": ["By symmetry, the optical modes are 10A + 11B, seen in both Raman and infrared spectra.", "Only a few kinds of bond are examined in naming a mode's motion, so it may also stretch others.", "The lines are at their harmonic, transverse frequencies. Stability away from Γ wasn't calculated. Intensities are areas, averaged over directions and for a mole of the formula as it's written. A relative one has the largest as 100. Brackets give the direction of the field that is absorbed. Only the main shares of the kinetic energy are given.", "The remaining notes are on the crystal's structure and ground state.", "r²SCAN puts Cu's and Ag's filled d levels too high, so such a compound's gap is typically 0.6 to 1.1 eV too narrow, and can close."], "caution": "Some of these results are doubtful; see the notes after them.", "values": {"infrared_active_lines": 21, "strongest_line_cm-1": 493, "its_intensity_km_per_mol": 599, "total_intensity_km_per_mol": 2173, "highest_polar_longitudinal_frequency_cm-1": 519, "lines": [{"frequency_cm-1": 32, "symmetry": "B (⊥ b)", "relative_intensity": 0, "raman_active": true, "kinetic_energy": "Ag 43%, Cd 35%, Se 15%"}, {"frequency_cm-1": 33, "symmetry": "A (∥ b)", "relative_intensity": 0, "raman_active": true, "kinetic_energy": "Ag 45%, Cd 33%, Se 16%"}, {"frequency_cm-1": 46, "symmetry": "A (∥ b)", "relative_intensity": 0, "raman_active": true, "kinetic_energy": "Ag 84%"}, {"frequency_cm-1": 60, "symmetry": "B (⊥ b)", "relative_intensity": 0, "raman_active": true, "kinetic_energy": "Ag 85%"}, {"frequency_cm-1": 63, "symmetry": "A (∥ b)", "relative_intensity": 0, "raman_active": true, "kinetic_energy": "Ag 86%"}, {"frequency_cm-1": 76, "symmetry": "B (⊥ b)", "relative_intensity": 0, "raman_active": true, "kinetic_energy": "Cd 67%"}, {"frequency_cm-1": 118, "symmetry": "B (⊥ b)", "relative_intensity": 13, "raman_active": true, "kinetic_energy": "Se 47%, Ag 40%"}, {"frequency_cm-1": 129, "symmetry": "A (∥ b)", "relative_intensity": 21, "raman_active": true, "kinetic_energy": "Se 46%, Ag 23%, Cd 20%"}, {"frequency_cm-1": 140, "symmetry": "B (⊥ b)", "relative_intensity": 18, "raman_active": true, "kinetic_energy": "Se 49%, Ag 28%"}, {"frequency_cm-1": 164, "symmetry": "B (⊥ b)", "relative_intensity": 9, "raman_active": true, "kinetic_energy": "Se 60%, Cd 24%"}, {"frequency_cm-1": 168, "symmetry": "A (∥ b)", "relative_intensity": 5, "raman_active": true, "kinetic_energy": "Se 82%, Cd 15%"}, {"frequency_cm-1": 175, "symmetry": "A (∥ b)", "relative_intensity": 0, "raman_active": true, "kinetic_energy": "Se 77%"}, {"frequency_cm-1": 198, "symmetry": "B (⊥ b)", "relative_intensity": 0, "raman_active": true, "kinetic_energy": "S 47%, Se 33%"}, {"frequency_cm-1": 231, "symmetry": "B (⊥ b)", "relative_intensity": 4, "raman_active": true, "kinetic_energy": "S 76%"}, {"frequency_cm-1": 250, "symmetry": "A (∥ b)", "relative_intensity": 2, "raman_active": true, "kinetic_energy": "S 80%"}, {"frequency_cm-1": 260, "symmetry": "B (⊥ b)", "relative_intensity": 8, "raman_active": true, "kinetic_energy": "S 80%"}, {"frequency_cm-1": 262, "symmetry": "A (∥ b)", "relative_intensity": 7, "raman_active": true, "kinetic_energy": "S 87%"}, {"frequency_cm-1": 298, "symmetry": "A (∥ b)", "relative_intensity": 4, "raman_active": true, "kinetic_energy": "S 54%, Si 24%, Se 22%"}, {"frequency_cm-1": 396, "symmetry": "B (⊥ b)", "relative_intensity": 77, "raman_active": true, "kinetic_energy": "Si 83%"}, {"frequency_cm-1": 445, "symmetry": "A (∥ b)", "relative_intensity": 92, "raman_active": true, "kinetic_energy": "Si 56%, S 42%", "motion": "stretches Si–S"}, {"frequency_cm-1": 493, "symmetry": "B (⊥ b)", "relative_intensity": 100, "raman_active": true, "kinetic_energy": "Si 63%, S 36%", "motion": "stretches Si–S"}]}, "structure": {"cell": {"a": 13.061, "b": 5.675, "c": 5.685, "beta": 115.06}, "sites": [["Ag", "4c", 0.2498, 0, 0.2875], ["Cd", "2a", 0, 0.5184, 0], ["Si", "2b", 0, 0.0255, 0.5], ["Se", "4c", 0.1207, 0.7959, 0.8344], ["S", "4c", 0.1065, 0.2337, 0.3819]], "relaxed_in": "r²SCAN", "starting_structure": "a calculated one from the Open Quantum Materials Database"}, "ground_state": {"method": "r²SCAN", "program": "dft", "energy_above_hull_meV_per_atom": 33, "magnetic_order": "none"}, "notes_on_the_results": {"notes": ["The second strongest line, at 445 cm⁻¹, is 92% as strong as the strongest, so a small error could make them change places.", "The Born charges, as means over directions and each element's atoms, are 1.13 for Ag, 2.35 for Cd, 2.86 for Si, −1.75 for Se and −1.98 for S. A line's dipole needn't follow from the mean Born charges, since their principal values run from 1.62 to 2.72 for Cd, from −2.71 to −1.11 for Se and from −3.13 to −1.28 for S."]}, "run_times": {"this_property": ["r²SCAN DFPT Γ-point phonons, permittivity and Born charges with their ground state (8 atoms, 128 k-points, further k-points of its own for the field's response): 4.7 min on 16 vCPUs (Intel Xeon)."]}}